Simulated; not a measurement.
{"formula": "Y2Fe2O7", "space_group": "Fd-3m", "property": "relaxed structure and formation energy", "method": {"name": "r²SCAN", "program": "dft", "known_error": "On oxides and halides in our tests, it missed measured formation enthalpies by 0.07 eV per atom and volumes by 1% on average. Its competing phases and elements may have used any of our builds. Put on one zero, their energies agreed within 0.13 meV per atom in nine of ten, but about one magnetic run in fifty ended in another state."}, "notes": ["A learned potential took the relaxation's first steps, and DFT finished it. No distortion of lower symmetry was looked for, except any that an order of spins or orbitals brings, so the crystal may be unstable against one.", "The hull is built from a list of measured and predicted phases of these elements, in the same method. Most of those were relaxed by a learned potential and then loosely by DFT, which in a few left the potential's cell as it was.", "In our tests the cohesive energies of 22 transition metals missed by 0.4 eV per atom on average, and a compound carries its elements' errors in proportion.", "The states at the Fermi level are averaged over about 0.1 eV.", "A label such as O1 counts that element's sites, in the structure's order.", "Our list of phases has no other structure of this formula, so none was compared.", "The relaxed crystal is itself among the listed phases, one from the Materials Project.", "Without a U, r²SCAN can turn an insulating oxide or halide with moments into a metal.", "r²SCAN can give a metal moments that are too large, or that the real one lacks, and can choose the wrong order."], "caution": "Some of these results are doubtful; see the notes after them.", "values": {"formation_energy_eV_per_atom": -2.575, "energy_above_hull_meV_per_atom": 0, "cohesive_energy_eV_per_atom": 5.98, "band_gap_eV": 0.0, "states_at_fermi_level_per_eV_per_atom": 0.16, "unenhanced_sommerfeld_coefficient_mJ_per_K2_per_mol_of_atoms": 0.39, "density_g_per_cm3": 5.37, "volume_Å3_per_atom": 11.3, "magnetic_order": "ferromagnetic", "kind_of_order_is_decided_in_this_method": true, "net_moment_μB_per_formula_unit": 8.0, "dimensions_of_bonding": 3, "is_polar": false, "nearest_neighbours_Å": {"Fe–O": 1.93, "Y–O": 2.16}, "neighbours": {"Y": "8 O (2 at 2.16 and 6 at 2.46 Å, the nearest two 180° apart)", "Fe": "6 O at 1.93 Å [FeO₆ octahedron, angles 84 to 96°]", "O1": "4 Y at 2.16 Å", "O2": "2 Fe at 1.93 Å (132° apart) and 2 Y at 2.46 Å"}, "shortest_distances_of_other_pairs_Å": {"Y–Y": 3.53, "Y–Fe": 3.53, "Fe–Fe": 3.53}, "lowest_mixture_of_other_formulas": [{"formula": "YFeO3", "space_group": "Pnma", "share_of_atoms": 0.909, "formation_energy_eV_per_atom": -2.812, "structure_is_from": "the Materials Project"}, {"formula": "O2", "space_group": "C2/m", "share_of_atoms": 0.091, "formation_energy_eV_per_atom": -0.028, "structure_is_from": "the Materials Project"}], "energy_above_that_mixture_meV_per_atom": -16}, "structure": {"origin_choice": 2, "cell": {"a": 9.98}, "sites": [["Y", "16c", 0, 0, 0], ["Fe", "16d", 0.5, 0.5, 0.5], ["O", "8a", 0.125, 0.125, 0.125], ["O", "48f", 0.4214, 0.125, 0.125]], "relaxed_in": "r²SCAN", "before_relaxation": {"source": "a calculated one from the Materials Project", "space_group": "Fd-3m", "origin_choice": 2, "cell": {"a": 9.975}, "sites": [["Y", "16c", 0, 0, 0], ["Fe", "16d", 0.5, 0.5, 0.5], ["O", "8a", 0.125, 0.125, 0.125], ["O", "48f", 0.4212, 0.125, 0.125]]}}, "notes_on_the_results": {"notes": ["Through its 8 O, Y shares edges with 6 Y and 6 Fe. Through its 6 O, Fe shares edges with 6 Y, and corners with 6 Fe (Fe–O–Fe 132°).", "The formation energy is relative to hcp Y (ferromagnetic in r²SCAN, unlike the real metal; the moments lower that metal by about 40 meV per Y atom), ferromagnetic bcc Fe and O₂ molecules.", "The Fe ions lie on a symmetry axis and, by a rough count from the net moment, may have their d level partly filled, and no run started from a Jahn–Teller distortion that alternates from ion to ion. So r²SCAN could have missed a gap that needs such a distortion, or an order of the orbitals or charges."]}, "run_times": {"relaxation_and_ground_state": ["The learned potential PET-OMat, first guess at the structure, which DFT may not use (22 atoms): 9 s on 4 vCPUs (AMD EPYC).", "r²SCAN single point, 7 runs: from 8 s (22 atoms, 5×5×5 k-mesh, light settings) to 77 s (44 atoms, 64 k-points, spin-polarised, light settings) on 4 vCPUs, summing to 3.3 min.", "r²SCAN single point, 2 runs (44 atoms, spin-polarised): 38 s (64 k-points, light settings) and 45 s (245 k-points) on 16 vCPUs.", "r²SCAN relaxation (22 atoms, 6×6×6 k-mesh, spin-polarised, 5 steps): 28 s on 4 vCPUs (Intel Xeon 6975P-C).", "r²SCAN relaxation (44 atoms, 96 k-points, spin-polarised, 5 steps): 7 s on one H100 GPU.", "r²SCAN single point with band energies, 2 runs (22 atoms, 7×7×7 k-mesh, spin-polarised): 38 s (bands at 6 k-points) and 45 s (bands at 45 k-points) on 4 vCPUs.", "Together these used 43 vCPU-minutes and 7 s of an H100."]}}